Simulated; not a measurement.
{"series": "surface segregation, as the face changes (dopant: Be; its sublattice: cation sites; crystal: GaAs; cover: none)", "what_changes": "the face", "about": "These values are gathered from the members' own records, and the series may have further members that aren't given here. A pair of members is compared in the methods that have both. The methods disagree on it if two put it in opposite orders, each by more than any stated margin, and it's otherwise too close to tell if one is within that margin. Signs are counted likewise. A percentage is null where the mean size is within the margin. Agreement between methods doesn't show that they're right.", "quantities": [{"quantity": "the segregation energy from a deep layer to the lowest site in the outermost layer of the atoms that it replaces, with any cover left in place, in eV", "methods_and_checks": ["Plane-wave PAW DFT on slabs in the DFT code, with no zero-point terms. The structures were relaxed with r²SCAN+rVV10, and any other method is a single point on those. This sort of step missed our check against measurements. Against 6 measured segregation enthalpies on Si(001) and Ge(001), r²SCAN+rVV10 was off by 0.29 eV on average (53% of their mean size), and too low in 4. On the same structures the error was 0.30 eV (53%) in HSE06-D3(BJ), 0.26 eV (47%) in rev-vdW-DF2, 0.28 eV (51%) in RPBE. Of 9 differences over 0.3 eV between those cases, r²SCAN+rVV10 had the right sign in 8, and was off by 0.39 eV (72%) on average. The references are all one laboratory's, from growth that may not have reached equilibrium, and no compound was checked. RPBE has no dispersion term, so can put a state that dispersion binds, as it does a large adsorbed molecule, far too high. The methods' agreement is therefore also counted without it. "], "members": [{"member": "(001)-c(4×4)β", "note": "Its own record lists a doubt.", "r²SCAN+rVV10": -0.19, "HSE06-D3(BJ)": -0.34, "rev-vdW-DF2": -0.05, "RPBE": -0.03}, {"member": "(001)-β2(2×4)", "note": "Its own record lists a doubt. The program warned of one of its states in HSE06-D3(BJ).", "r²SCAN+rVV10": 0.0, "HSE06-D3(BJ)": -0.16, "rev-vdW-DF2": 0.27, "RPBE": 0.24}, {"member": "(110)", "note": "The program warned of one of its states in HSE06-D3(BJ).", "r²SCAN+rVV10": 0.15, "HSE06-D3(BJ)": 0.01, "rev-vdW-DF2": 0.43, "RPBE": 0.44}, {"member": "(111)A-2×2", "note": "Its own record lists a doubt. The program warned of one of its states in HSE06-D3(BJ).", "r²SCAN+rVV10": 0.12, "HSE06-D3(BJ)": 0.1, "rev-vdW-DF2": 0.31, "RPBE": 0.26}, {"member": "(111)B-2×2", "r²SCAN+rVV10": 0.0, "HSE06-D3(BJ)": -0.04, "rev-vdW-DF2": 0.02, "RPBE": -0.02}], "agreement": {"margin": 0.03, "all methods but RPBE": {"on_each_member's_sign": {"agree": 2, "disagree": 1, "too_close_to_tell": 2}, "on_each_pair's_order": {"agree": 8, "disagree": 2}}, "all methods": {"on_each_member's_sign": {"agree": 1, "disagree": 1, "too_close_to_tell": 3}, "on_each_pair's_order": {"agree": 6, "disagree": 2, "too_close_to_tell": 2}}, "HSE06-D3(BJ) against r²SCAN+rVV10": {"on_each_member's_sign": {"agree": 2, "disagree": 0, "too_close_to_tell": 3}, "on_each_pair's_order": {"agree": 8, "disagree": 0, "too_close_to_tell": 2}, "mean_difference": -0.102, "mean_absolute_difference_as_percent_of_the_mean_size": 110.9, "mean_absolute_difference_in_changes_between_members_as_percent_of_their_mean_size": 48.8}, "rev-vdW-DF2 against r²SCAN+rVV10": {"on_each_member's_sign": {"agree": 3, "disagree": 0, "too_close_to_tell": 2}, "on_each_pair's_order": {"agree": 8, "disagree": 0, "too_close_to_tell": 2}, "mean_difference": 0.18, "mean_absolute_difference_as_percent_of_the_mean_size": 195.7, "mean_absolute_difference_in_changes_between_members_as_percent_of_their_mean_size": 81.3}, "RPBE against r²SCAN+rVV10": {"on_each_member's_sign": {"agree": 2, "disagree": 0, "too_close_to_tell": 3}, "on_each_pair's_order": {"agree": 6, "disagree": 0, "too_close_to_tell": 4}, "mean_difference": 0.162, "mean_absolute_difference_as_percent_of_the_mean_size": 184.8, "mean_absolute_difference_in_changes_between_members_as_percent_of_their_mean_size": 90.0}}}, {"quantity": "the segregation energy from a deep layer to the lowest site in the second outermost layer of the atoms that it replaces, with any cover left in place, in eV", "methods_and_checks": ["Plane-wave PAW DFT on slabs in the DFT code, with no zero-point terms. The structures were relaxed with r²SCAN+rVV10, and any other method is a single point on those. This sort of step missed our check against measurements. Against 6 measured segregation enthalpies on Si(001) and Ge(001), r²SCAN+rVV10 was off by 0.29 eV on average (53% of their mean size), and too low in 4. On the same structures the error was 0.30 eV (53%) in HSE06-D3(BJ), 0.26 eV (47%) in rev-vdW-DF2, 0.28 eV (51%) in RPBE. Of 9 differences over 0.3 eV between those cases, r²SCAN+rVV10 had the right sign in 8, and was off by 0.39 eV (72%) on average. The references are all one laboratory's, from growth that may not have reached equilibrium, and no compound was checked. RPBE has no dispersion term, so can put a state that dispersion binds, as it does a large adsorbed molecule, far too high. The methods' agreement is therefore also counted without it. "], "members": [{"member": "(001)-c(4×4)β", "note": "Its own record lists a doubt. The program warned of one of its states in HSE06-D3(BJ).", "r²SCAN+rVV10": 0.03, "HSE06-D3(BJ)": -0.02, "rev-vdW-DF2": 0.11, "RPBE": 0.14}, {"member": "(001)-β2(2×4)", "note": "Its own record lists a doubt. The program warned of one of its states in HSE06-D3(BJ).", "r²SCAN+rVV10": -0.03, "HSE06-D3(BJ)": -0.23, "rev-vdW-DF2": 0.17, "RPBE": 0.1}, {"member": "(110)", "note": "The program warned of one of its states in HSE06-D3(BJ).", "r²SCAN+rVV10": 0.13, "HSE06-D3(BJ)": 0.1, "rev-vdW-DF2": 0.17, "RPBE": 0.18}, {"member": "(111)A-2×2", "note": "Its own record lists a doubt. The program warned of one of its states in HSE06-D3(BJ).", "r²SCAN+rVV10": -0.02, "HSE06-D3(BJ)": -0.04, "rev-vdW-DF2": 0.02, "RPBE": -0.01}, {"member": "(111)B-2×2", "r²SCAN+rVV10": 0.06, "HSE06-D3(BJ)": 0.06, "rev-vdW-DF2": 0.06, "RPBE": 0.05}], "agreement": {"margin": 0.03, "all methods but RPBE": {"on_each_member's_sign": {"agree": 2, "disagree": 1, "too_close_to_tell": 2}, "on_each_pair's_order": {"agree": 4, "disagree": 4, "too_close_to_tell": 2}}, "all methods": {"on_each_member's_sign": {"agree": 2, "disagree": 1, "too_close_to_tell": 2}, "on_each_pair's_order": {"agree": 4, "disagree": 4, "too_close_to_tell": 2}}, "HSE06-D3(BJ) against r²SCAN+rVV10": {"on_each_member's_sign": {"agree": 2, "disagree": 0, "too_close_to_tell": 3}, "on_each_pair's_order": {"agree": 7, "disagree": 0, "too_close_to_tell": 3}, "mean_difference": -0.06, "mean_absolute_difference_as_percent_of_the_mean_size": 111.1, "mean_absolute_difference_in_changes_between_members_as_percent_of_their_mean_size": 107.5}, "rev-vdW-DF2 against r²SCAN+rVV10": {"on_each_member's_sign": {"agree": 2, "disagree": 0, "too_close_to_tell": 3}, "on_each_pair's_order": {"agree": 5, "disagree": 2, "too_close_to_tell": 3}, "mean_difference": 0.072, "mean_absolute_difference_as_percent_of_the_mean_size": 133.3, "mean_absolute_difference_in_changes_between_members_as_percent_of_their_mean_size": 110.0}, "RPBE against r²SCAN+rVV10": {"on_each_member's_sign": {"agree": 2, "disagree": 0, "too_close_to_tell": 3}, "on_each_pair's_order": {"agree": 7, "disagree": 1, "too_close_to_tell": 2}, "mean_difference": 0.058, "mean_absolute_difference_as_percent_of_the_mean_size": 114.8, "mean_absolute_difference_in_changes_between_members_as_percent_of_their_mean_size": 95.0}}}]}